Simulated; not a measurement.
{"formula": "Sc6Mn2Sb", "space_group": "Immm", "property": "plasma frequency and Fermi velocity", "method": {"name": "r²SCAN", "program": "The DFT code and BoltzTraP2 26.3.1", "known_error": "In our tests on 28 metals, its plasma frequencies missed the measured ones by 13% in the median and were mostly too high, most of all in the magnets Fe and FeSn, at 1.7 and 2.6 times the measured."}, "notes": ["BoltzTraP2 interpolated the bands from 1062 irreducible k-points. The sums over the Fermi surface are at 300 K, without spin–orbit coupling. The plasma frequency is Drude's, unscreened. All electrons are taken to have one mean free path λ, which isn't calculated. Correlations that make electrons heavier are left out.", "These are the figures of the magnetic order that is given, and can change much with that order.", "The remaining notes are on the crystal's structure and ground state.", "r²SCAN can give a metal moments that are too large, or that the real one lacks, and can choose the wrong order."], "caution": "The crystal's structure or ground state is in some doubt; see the notes after the results.", "structure": {"cell": {"a": 8.931, "b": 9.295, "c": 9.427}, "sites": [["Sc", "8l", 0, 0.2136, 0.188], ["Sc", "8m", 0.2809, 0, 0.2426], ["Sc", "8n", 0.3109, 0.2774, 0], ["Mn", "4e", 0.1304, 0, 0], ["Mn", "4i", 0, 0, 0.3799], ["Sb", "2b", 0, 0.5, 0.5], ["Sb", "2d", 0.5, 0, 0.5]], "relaxed_in": "r²SCAN", "starting_structure": "a calculated one from the Alexandria database"}, "values": {"plasma_frequency_eV": 0.93, "rms_fermi_velocity_1e5_m_per_s": 1.16, "resistivity_times_mean_free_path_1e-16_ohm_m2": 70.6, "lowest_plasma_frequency_eV": 0.81, "highest_plasma_frequency_eV": 1.01, "resistivity_times_mean_free_path_along_best_axis_1e-16_ohm_m2": 59.2, "resistivity_times_mean_free_path_along_worst_axis_1e-16_ohm_m2": 95.9}, "ground_state": {"method": "r²SCAN", "program": "dft", "energy_above_hull_meV_per_atom": 92, "magnetic_order": "antiferromagnetic"}, "notes_on_the_results": {"notes": ["The plasma frequency is 1.01 eV along b, 0.96 along c and 0.81 along a, with a root mean square of 0.93. On their own k-mesh, these sums have 0.53 states per eV and atom at the Fermi level.", "The resistivity times λ is 59.2 × 10⁻¹⁶ Ω m² along b, 66.0 along c and 95.9 along a, with a harmonic mean of 70.6.", "The remaining notes are on the crystal's structure and ground state.", "In its magnetic order, a distortion shifts atoms by up to 0.04 Å, which is averaged out in the structure that is given."]}, "run_times": {"this_property": ["r²SCAN single point with band energies, 8 runs (18 atoms, 256 k-points, spin-polarised): from 2.4 min (bands at 57 k-points) to 11 min (bands at 531 k-points) on 16 vCPUs (Intel Xeon), summing to 53 min.", "BoltzTraP2, band interpolation and Boltzmann transport, 4 runs (18 atoms, 20 bands): from 5 s (57 irreducible k-points) to 11 s (1,062 irreducible k-points) on 4 vCPUs (AMD EPYC), summing to 28 s.", "Together these used 14 vCPU-hours."]}}